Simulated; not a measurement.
{"formula": "Na2Ca3Si3O10", "space_group": "C2/c", "property": "band gap", "method": {"name": "HSE06, without phonons or spin–orbit coupling, but for the values that name the coupling", "program": "dft"}, "notes": ["Coordinates of k are in the reciprocal axes of the conventional cell."], "structure": {"cell": {"a": 16.286, "b": 5.134, "c": 11.315, "beta": 93.16}, "sites": [["Na", "8f", 0.0441, 0.232, 0.9656], ["Ca", "4c", 0.25, 0.25, 0], ["Ca", "8f", 0.1519, 0.2363, 0.7074], ["Si", "4e", 0, 0.2042, 0.25], ["Si", "8f", 0.1512, 0.312, 0.3964], ["O", "8f", 0.043, 0.0366, 0.1507], ["O", "8f", 0.0677, 0.4146, 0.314], ["O", "8f", 0.1413, 0.4392, 0.5261], ["O", "8f", 0.1554, -0.0004, 0.3909], ["O", "8f", 0.227, 0.4635, 0.3375]], "relaxed_in": "r²SCAN", "starting_structure": "a measured one from the Crystallography Open Database"}, "values": {"band_gap_eV": 6.23, "gap_type": "indirect", "valence_top_at": "zone-boundary point k = (0.5, 0.5, 0)", "conduction_bottom_at": "Γ", "least_direct_gap_eV": 6.31, "least_direct_gap_at": "Γ", "band_gap_with_spin_orbit_eV": 6.23}, "ground_state": {"method": "r²SCAN", "program": "dft", "energy_above_hull_meV_per_atom": 0, "band_gap_eV": 5.16, "magnetic_order": "none"}, "notes_on_the_results": {"notes": ["Spin–orbit coupling doesn't change the gap in r²SCAN on this structure, and so is taken not to change HSE06's."], "on_the_method": {"known_error": "In our tests on 19 crystals other than halides to which it gave over 6 eV, HSE06 missed the measured gap, mostly an edge of absorption, by 0.65 eV on average, and was usually too narrow."}}, "run_times": {"this_property": ["HSE06 single point with band energies (36 atoms, 12 k-points, bands at 3 k-points): 36 s on 16 vCPUs (AMD EPYC).", "r²SCAN+SOC single point with band energies (36 atoms, 24 k-points, with a search for the band edges over many further k-points): 36 s on 16 vCPUs (AMD EPYC).", "Together these used 19 vCPU-minutes.", "Of these, the runs added for a study of the band edges with spin–orbit coupling (methods run: r²SCAN+SOC) used 9.6 vCPU-minutes.", "A calculation may also rest on runs that weren't added for it."]}}